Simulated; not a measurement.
{"formula": "EuCl2F", "space_group": "C2/c", "property": "relaxed structure and formation energy", "method": {"name": "r²SCAN", "program": "dft", "known_error": "On oxides and halides in our tests, it missed measured formation enthalpies by 0.07 eV per atom and volumes by 1% on average. Its competing phases and elements may have used any of our builds. Put on one zero, their energies agreed within 0.13 meV per atom in nine of ten, but about one magnetic run in fifty ended in another state."}, "notes": ["A learned potential took the relaxation's first steps, and DFT finished it. No distortion of lower symmetry was looked for, except any that an order of spins or orbitals brings, so the crystal may be unstable against one.", "The hull is built from a list of measured and predicted phases of these elements, in the same method. Most of those were relaxed by a learned potential and then loosely by DFT, which in a few left the potential's cell as it was.", "The formation energy is relative to distorted bcc Eu (antiferromagnetic in r²SCAN), Cl₂ molecules and F₂ molecules.", "Our list of phases has no other structure of this formula, so none was compared.", "r²SCAN puts Eu's filled 4f levels too high, which narrows the gap of a compound of divalent Eu or closes it, and its volume can be 5% too small. It also binds trivalent Eu too weakly, by about 0.6 eV for each Eu atom beyond its usual error, in our test against measurement.", "Beside the open 4f shell of trivalent Ce, Eu or Yb, the gap in r²SCAN usually opens at the 4f levels, and was 4 to 8 times too narrow in our tests on five oxides.", "r²SCAN can choose the wrong magnetic order, or give one to a crystal that really has none."], "caution": "Some of these results are doubtful; see the notes after them.", "structure": {"cell": {"a": 9.138, "b": 5.915, "c": 6.905, "beta": 110.25}, "sites": [["Eu", "4e", 0, 0.2356, 0.25], ["Cl", "8f", 0.1901, 0.4798, 0.6015], ["F", "4a", 0, 0, 0]], "relaxed_in": "r²SCAN", "before_relaxation": {"source": "a calculated one, made by putting other elements into a structure from the Materials Project or the Crystallography Open Database and relaxing it with the learned potential PET-OMat", "space_group": "C2/c", "cell": {"a": 9.24, "b": 6.191, "c": 6.857, "beta": 108.36}, "sites": [["Eu", "4e", 0, 0.2347, 0.25], ["Cl", "8f", 0.1853, 0.4594, 0.6148], ["F", "4a", 0, 0, 0]]}}, "values": {"formation_energy_eV_per_atom": -2.835, "energy_above_hull_meV_per_atom": 31, "cohesive_energy_eV_per_atom": 4.25, "band_gap_eV": 0.07, "gap_is_direct": true, "least_direct_gap_eV": 0.07, "density_g_per_cm3": 4.59, "volume_Å3_per_atom": 21.88, "magnetic_order": "ferromagnetic", "kind_of_order_is_decided_in_this_method": false, "net_moment_μB_per_formula_unit": 6.0, "dimensions_of_bonding": 3, "is_polar": false, "nearest_neighbours_Å": {"Eu–F": 2.22, "Eu–Cl": 2.84}, "neighbours": {"Eu": "2 F at 2.22 Å (102° apart) and 6 Cl (2 at 2.84, 2 at 2.85 and 2 at 2.95 Å)", "Cl": "3 Eu (1 at 2.84, 1 at 2.85 and 1 at 2.95 Å)", "F": "2 Eu at 2.22 Å (180° apart)"}, "lowest_mixture_of_other_formulas": [{"formula": "Eu2Cl5", "space_group": "C2/c", "share_of_atoms": 0.583, "formation_energy_eV_per_atom": -2.617, "structure_is_by_analogy": true}, {"formula": "EuF3", "space_group": "Pnma", "share_of_atoms": 0.333, "formation_energy_eV_per_atom": -3.992, "structure_is_from": "the Materials Project"}, {"formula": "Cl2", "space_group": "Cmce", "share_of_atoms": 0.083, "formation_energy_eV_per_atom": -0.108, "structure_is_from": "the Materials Project"}], "energy_above_that_mixture_meV_per_atom": 31}, "notes_on_the_results": {"notes": ["Through its 6 Cl and 2 F, Eu shares edges with 4 Eu, and corners with 6 Eu.", "The relaxed crystal is itself among the listed phases, one built by analogy with a form of TbCl₂F.", "Its Eu has a moment of about 6 μB, which marks it as trivalent, or nearly so. The real trivalent ion has no moment in its ground state, since its orbital moment, which is left out here, cancels its spin. r²SCAN also puts its one empty majority-spin 4f level at or just above the Fermi level, which closes any real gap or makes it far too narrow.", "The magnetic order is undecided, since the lowest states are too close to rank with confidence.", "The band gap is direct, at Γ. Both edges of the gap belong to the majority spin."]}, "run_times": {"relaxation_and_ground_state": ["r²SCAN single point, 6 runs (8 atoms, spin-polarised): from 12 s (48 k-points) to 21 s (147 k-points, light settings) on 4 vCPUs (AMD EPYC), summing to 92 s.", "r²SCAN single point, 12 runs (spin-polarised): from 8 s (16 atoms, 72 k-points, light settings) to 67 s (16 atoms, 288 k-points) on 16 vCPUs, summing to 4.3 min.", "r²SCAN relaxation (8 atoms, 240 k-points, spin-polarised, 6 steps): 21 s on 16 vCPUs (Intel Xeon).", "r²SCAN single point with band energies, 2 runs (8 atoms, 576 k-points, spin-polarised): 20 s (bands at 14 k-points) and 41 s (bands at 376 k-points) on 16 vCPUs (AMD EPYC).", "Together these used 98 vCPU-minutes."]}}